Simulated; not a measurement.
{"formula": "Ti3CuGa3", "space_group": "C2/m", "property": "orbital make-up of the electronic states", "method": {"name": "r²SCAN, with Löwdin's projections of the states", "program": "our DFT code", "known_error": "In our tests on 61 crystals, our DFT code and VASP agreed within 0.05 eV on a centre and 1 point on a share nine times in ten, but another choice of orbitals often changes a share by 10 to 60% of itself, and typically moves a centre by 0.1 eV, or by 0.3 for an early metal's d and 0.7 for a metal's p."}, "notes": ["Our DFT code projects the states on free atoms' orbitals, made orthogonal by Löwdin's method, and our own script averages over energy, so counts and shares are approximate.", "A shell's centre is the mean energy of the middle 80% of its filled states, over all its element's atoms, and its marks are the means around their 10% and 90% points. Its count includes its share of the bonds, so a formally empty shell has one too.", "Energies are from the Fermi level, and states are counted down to −12 eV, or −17 for Ti 3d, Ga 4s and Ga 4p. A shell may have gaps between its marks, so its centre is a mean and needn't be a level. Weight in a distant band can pull a mark far out, and the centre too.", "Densities of states are of both spins, and are converged to about 5%, except beside narrow peaks and in dips. Those at the Fermi level are averaged over about 0.1 eV, so beside a steep edge they take in its tail.", "The rest of the states lies in shells that aren't named, such as most elements' outer s, or in no orbital, as between the atoms. Most metals' empty p shells aren't projected on, so their neighbours' counts and shares take in part of that weight."], "caution": "The crystal's structure or ground state is in some doubt; see the notes after the results.", "structure": {"cell": {"a": 10.31, "b": 3.11, "c": 14.071, "beta": 107.65}, "sites": [["Ti", "4i", 0.0188, 0, 0.137], ["Ti", "4i", 0.1365, 0, 0.4266], ["Ti", "4i", 0.2573, 0, 0.7281], ["Cu", "4i", 0.2909, 0, 0.1311], ["Ga", "4i", 0.3657, 0, 0.9783], ["Ga", "4i", 0.3937, 0, 0.4253], ["Ga", "4i", 0.4833, 0, 0.2793]], "relaxed_in": "r²SCAN", "starting_structure": "a calculated one from the Alexandria database"}, "values": {"filled_shells": {"Ti 3d": {"electrons_per_atom": 2.9, "centre_eV": -1.42, "lower_mark_eV": -4.5, "upper_mark_eV": -0.3}, "Cu 3d": {"electrons_per_atom": 9.7, "centre_eV": -3.66, "lower_mark_eV": -4.4, "upper_mark_eV": -2.6}, "Ga 4s": {"electrons_per_atom": 1.1, "centre_eV": -6.92, "lower_mark_eV": -9.6, "upper_mark_eV": -2.8}, "Ga 4p": {"electrons_per_atom": 2.5, "centre_eV": -3.21, "lower_mark_eV": -7.4, "upper_mark_eV": -0.9}}, "states_at_the_fermi_level_per_eV_per_atom": 0.52, "mean_states_per_eV_per_atom_in_ranges_from_the_fermi_level": {"−1.5 to 0 eV": 0.75, "−0.3 to 0 eV": 0.54, "0 to 0.3 eV": 0.61, "0 to 1.5 eV": 0.7}, "shares_at_the_fermi_level_percent": {"Ti 3d": 78, "Ga 4p": 13, "Cu 3d": 3, "Ga 4s": 1, "the rest": 5}, "states_at_the_fermi_level_per_eV_per_atom_of_its_element": {"Ti 3d": 0.95, "Cu 3d": 0.11, "Ga 4s": 0.015, "Ga 4p": 0.16}}, "ground_state": {"method": "r²SCAN", "program": "our DFT code", "energy_above_hull_meV_per_atom": 66, "magnetic_order": "antiferromagnetic"}, "notes_on_the_results": {"notes": ["Within 1.5 eV of the Fermi level the density of states, per eV and atom and averaged over about 0.1 eV, is highest (1.11) at +1.45 eV. Within 1.5 eV of the Fermi level it is lowest (0.49) at −0.10 eV.", "The remaining notes are on the crystal's structure and ground state.", "Only some starts reach its moments, and DFT often gives such a metal moments that the real one lacks, so this one's may not be real."]}, "run_times": {"this_property": ["Our DFT code, r²SCAN single point with density of states (28 atoms, 126 k-points, 715-point k-mesh for the density of states, spin-polarised): 6.8 min on 16 vCPUs (Intel Xeon)."]}}